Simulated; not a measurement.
{"material": "amorphous Si₅₇Zr₂₂Mg₂₁ oxynitride with 5% N", "family": "silicate glasses and oxynitrides", "design": {"base": "Si", "second": "Mg", "second_percent": 21, "third": "Zr", "third_percent": 22, "fourth": null, "fourth_percent": 0, "nitrogen": 5}, "nominal_atomic_percent": {"Mg": 7.65, "N": 3.18, "O": 60.41, "Si": 20.75, "Zr": 8.01}, "method": "One cell of this glass, which learned potentials quenched from the melt and DFT then relaxed. One cell's values scatter about the glass's. Springs kept the hot anions from pairing. So fast a quench leaves more disorder than a real glass has, and the composition may really crystallise or unmix. VASP then calculated the cells in r²SCAN+rVV10 at one k-point, without spin. A cell counts as relaxed if no force is over 0.15 eV/Å. A learned potential proposes how the ions follow a strain or a field, and directions in which it slides are pinned. That can leave one cell's modulus a fifth too high. The moduli are Voigt's averages, an upper bound. Neighbours are counted within 1.32 times the cation's usual distance to its three nearest anions, and their means are over the cations. The mean bond length averages each kind of bond's median. The formation energy is from the elements' crystals and molecules, whose runs had their own cutoff and k-meshes, with no correction. The electrons' responses are plain r²SCAN's. The spectrum is of independent electrons on a finer mesh, with the empty bands raised by HSE06's shift. Tauc's line is fitted where α is 30,000 to 200,000 per cm, and no gap is given where it ends well below the cells' lowest transitions. The index is at 633 nm, from ε∞ in a finite field, with that spectrum's dispersion.", "check_against_measurements": {"summary": "Against measurements on dense films and bulk glasses of oxides and oxynitrides, this method's mean error, and its root-mean-square error in a change, were: density 1% low and 5% (45 cases); Young's modulus 18% low and 21% (29 cases); index 1% high and 3% (34 cases); dielectric constant κ 3% low and 37% (76 cases); Tauc gap 13% low and 23% (31 cases, and 1 with no value). Over amorphous materials of all sorts, they were 1% high and 2% for 50 bond lengths, and 1% high and 13% for 53 coordination numbers. No formation energy or thermal conductivity was compared.", "properties": {"density": {"bar": "met", "least_change_taken_as_resolved": "12%"}, "Young's modulus": {"bar": "missed, with an error in a change of 21% (23% among films), against a bar of 11% and 64% for predicting no change", "least_change_taken_as_resolved": "26%"}, "refractive index": {"bar": "missed, with an error in a change of 4.1% among films, against a bar of 3.5% and 19% for predicting no change", "least_change_taken_as_resolved": "7%"}, "dielectric constant κ": {"bar": "missed, with an error in a change of 37% (45% among films), against a bar of 15% and 90% for predicting no change", "least_change_taken_as_resolved": "57%"}, "Tauc gap": {"bar": "missed, with an error in a change of 23%, against a bar of 9% and 39% for predicting no change", "least_change_taken_as_resolved": "26%"}, "mean bond length": {"bar": "missed, with an error in a change of 2.7% among films, against a bar of 2% and 22% for predicting no change", "least_change_taken_as_resolved": "4%"}, "mean coordination number": {"bar": "missed, with an error in a change of 13% (15% among films), against a bar of 10% and 69% for predicting no change", "least_change_taken_as_resolved": "17%"}}}, "atoms_in_the_cell": {"Mg": 7, "N": 4, "O": 59, "Si": 21, "Zr": 8}, "density_g_per_cm3": 3.4, "youngs_modulus_gpa": 107.119, "mean_coordination": 4.611, "mean_bond_length_angstrom": 1.868, "formation_energy_ev_per_atom": -2.985, "bulk_modulus_gpa": 74.283, "shear_modulus_gpa": 42.519, "failures": [], "structure_from_the_learned_potential": {"cubic_cell_side_angstrom": 10.693, "positions_angstrom": {"Mg": [[3.222, 9.344, 7.453], [2.201, 8.859, 0.151], [7.468, 6.327, 2.912], [4.121, 0.339, 10.207], [6.028, 3.822, 7.848], [5.477, 6.058, 5.504], [4.827, 5.315, 0.421]], "N": [[6.052, 7.353, 10.46], [9.236, 9.405, 5.933], [8.781, 10.147, 1.89], [4.714, 3.637, 6.042]], "O": [[8.002, 3.07, 7.429], [3.234, 0.519, 8.369], [2.399, 1.952, 6.515], [0.63, 1.239, 8.469], [0.79, 3.384, 3.632], [0.158, 5.305, 0.953], [0.162, 9.257, 0.15], [2.576, 0.026, 0.665], [9.195, 2.963, 2.063], [0.261, 0.832, 1.49], [3.382, 10.097, 5.486], [4.288, 8.857, 0.062], [8.754, 7.781, 3.587], [7.462, 8.133, 7.724], [4.652, 6.682, 1.877], [7.656, 2.443, 4.728], [0.211, 6.926, 9.34], [6.535, 5.665, 7.051], [9.039, 6.517, 6.562], [5.136, 1.731, 0.108], [1.81, 8.479, 4.111], [5.762, 10.023, 9.213], [1.734, 4.346, 5.818], [7.31, 3.268, 10.69], [9.77, 3.835, 5.581], [2.12, 0.336, 3.313], [0.126, 5.867, 4.345], [9.572, 1.428, 6.484], [4.654, 4.593, 9.203], [4.438, 9.063, 2.567], [2.464, 3.11, 8.887], [5.723, 1.725, 7.889], [9.787, 9.13, 8.493], [2.347, 5.126, 2.453], [7.875, 5.778, 1.049], [2.314, 2.44, 1.711], [2.024, 7.35, 1.426], [6.615, 1.954, 2.321], [8.735, 7.955, 10.597], [3.412, 3.396, 3.917], [6.46, 5.087, 4.027], [0.931, 10.409, 5.708], [2.125, 8.455, 8.872], [5.614, 10.33, 6.531], [5.033, 1.252, 4.421], [9.18, 0.623, 10.259], [4.566, 8.027, 8.035], [7.869, 0.051, 7.906], [9.92, 0.759, 4.133], [3.584, 5.811, 4.868], [7.22, 10.082, 3.867], [9.943, 3.421, 9.588], [2.332, 5.738, 8.224], [6.781, 8.182, 2.108], [8.057, 5.963, 9.114], [0.999, 7.449, 6.738], [5.305, 3.885, 1.716], [4.996, 7.835, 4.696], [2.72, 5.183, 10.683]], "Si": [[1.46, 7.116, 8.248], [10.092, 8.25, 9.793], [8.009, 9.043, 2.854], [2.023, 10.031, 4.58], [8.571, 9.305, 7.448], [1.651, 5.809, 1.099], [5.238, 8.422, 9.386], [9.921, 10.522, 0.743], [1.849, 0.871, 1.79], [3.297, 4.276, 5.371], [10.06, 0.127, 5.574], [3.038, 4.6, 9.15], [2.181, 3.547, 2.851], [2.103, 1.716, 8.095], [8.645, 2.761, 5.987], [6.095, 2.671, 0.888], [0.402, 4.375, 4.868], [7.637, 6.778, 10.478], [7.774, 6.499, 7.572], [5.257, 8.124, 1.346], [6.248, 0.201, 7.914]], "Zr": [[9.43, 1.808, 8.698], [9.166, 4.141, 0.531], [5.311, 9.801, 4.414], [5.731, 3.247, 3.777], [3.347, 7.241, 3.408], [10.235, 7.494, 5.35], [8.509, 1.354, 2.922], [4.334, 1.525, 6.287]]}}, "structure_relaxed_by_dft": {"cubic_cell_side_angstrom": 10.674, "positions_angstrom": {"Mg": [[3.179, 9.301, 7.424], [2.204, 8.852, 0.162], [7.441, 6.314, 2.914], [4.111, 0.321, 10.173], [6.011, 3.819, 7.832], [5.464, 6.082, 5.515], [4.834, 5.304, 0.42]], "N": [[6.037, 7.329, 10.421], [9.195, 9.397, 5.908], [8.783, 10.123, 1.896], [4.687, 3.625, 6.069]], "O": [[7.966, 3.072, 7.418], [3.219, 0.496, 8.343], [2.371, 1.941, 6.504], [0.612, 1.214, 8.469], [0.795, 3.373, 3.635], [0.151, 5.304, 0.964], [0.174, 9.241, 0.149], [2.572, 0.035, 0.661], [9.185, 2.991, 2.074], [0.257, 0.846, 1.484], [3.376, 10.084, 5.476], [4.277, 8.838, 0.047], [8.729, 7.757, 3.584], [7.462, 8.107, 7.737], [4.645, 6.665, 1.864], [7.637, 2.433, 4.719], [0.205, 6.896, 9.313], [6.546, 5.649, 7.035], [9.063, 6.521, 6.555], [5.125, 1.696, 0.123], [1.797, 8.468, 4.096], [5.739, 9.995, 9.176], [1.717, 4.342, 5.826], [7.304, 3.244, 10.66], [9.735, 3.847, 5.569], [2.115, 0.354, 3.311], [0.133, 5.865, 4.318], [9.551, 1.439, 6.477], [4.653, 4.571, 9.202], [4.418, 9.055, 2.547], [2.455, 3.083, 8.891], [5.702, 1.721, 7.892], [9.792, 9.117, 8.468], [2.348, 5.131, 2.463], [7.843, 5.769, 1.052], [2.32, 2.454, 1.704], [2.019, 7.347, 1.422], [6.614, 1.941, 2.316], [8.725, 7.942, 10.57], [3.415, 3.405, 3.923], [6.427, 5.087, 4.033], [0.926, 10.378, 5.71], [2.131, 8.419, 8.878], [5.629, 10.322, 6.493], [5.012, 1.261, 4.415], [9.148, 0.623, 10.251], [4.55, 7.999, 7.985], [7.86, 0.05, 7.905], [9.928, 0.776, 4.126], [3.57, 5.814, 4.886], [7.204, 10.07, 3.853], [9.945, 3.419, 9.566], [2.334, 5.704, 8.21], [6.767, 8.174, 2.083], [8.064, 5.934, 9.104], [1.036, 7.445, 6.719], [5.299, 3.871, 1.708], [4.991, 7.828, 4.667], [2.715, 5.169, 0.001]], "Si": [[1.467, 7.085, 8.236], [10.085, 8.233, 9.769], [7.993, 9.024, 2.844], [2.015, 10.021, 4.57], [8.562, 9.286, 7.435], [1.646, 5.806, 1.104], [5.224, 8.391, 9.343], [9.909, 10.499, 0.739], [1.848, 0.886, 1.784], [3.284, 4.279, 5.388], [10.038, 0.134, 5.57], [3.035, 4.572, 9.15], [2.187, 3.547, 2.856], [2.08, 1.696, 8.089], [8.619, 2.766, 5.978], [6.088, 2.647, 0.884], [0.397, 4.374, 4.863], [7.626, 6.766, 10.455], [7.792, 6.477, 7.56], [5.24, 8.116, 1.328], [6.24, 0.201, 7.889]], "Zr": [[9.394, 1.808, 8.689], [9.15, 4.148, 0.522], [5.294, 9.805, 4.381], [5.721, 3.241, 3.768], [3.338, 7.212, 3.394], [10.248, 7.503, 5.319], [8.515, 1.357, 2.91], [4.308, 1.522, 6.288]]}}, "run_times": ["melt and quench on the learned potential PET-MAD-S 1.6 (with VASP's single points, to correct its pressure), 6 runs (97 to 104 atoms): 5,124 to 6,681 s each on 4 vCPUs (AMD EPYC, Intel Xeon).", "r²SCAN+rVV10 relaxation in VASP, 6 runs (97 to 104 atoms): 187 to 1,263 s each on 16 vCPUs (AMD EPYC, Intel Xeon).", "r²SCAN response to a field in VASP, 4 runs (97 to 101 atoms): 1,317 to 1,796 s each on 16 vCPUs (AMD EPYC).", "r²SCAN+rVV10 force constants in VASP, 4 runs (97 to 101 atoms): 469 to 1,037 s each on 16 vCPUs (AMD EPYC, Intel Xeon).", "r²SCAN+rVV10 elastic constants in VASP, 6 runs (97 to 104 atoms): 626 to 1,644 s each on 16 vCPUs (AMD EPYC, Intel Xeon).", "HSE06 levels in VASP, 4 runs (97 to 101 atoms): 158 to 288 s each on 16 vCPUs (AMD EPYC).", "r²SCAN optical spectrum in VASP, 4 runs (97 to 101 atoms): 516 to 849 s each on 16 vCPUs (AMD EPYC, Intel Xeon)."]}